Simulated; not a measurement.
{"formula": "Sr5N2Se2", "space_group": "C2/m", "property": "electronic permittivity and Born charges", "method": {"name": "HSE06 perturbation theory, with the ions held, on the structure from r²SCAN+rVV10", "program": "dft", "known_error": "In our tests of HSE06 on 19 crystals without moments, the electronic permittivity was typically 2% from the measured one, and at worst 35% too low."}, "notes": ["The indices and the reflectance, at normal incidence, hold well below the gap and above the vibrations, and the polarisability is by Clausius and Mossotti's relation. A single permittivity is a mean over directions, and the single index and the reflectance follow from the mean electronic permittivity. The principal indices are listed lowest first, and the birefringence is their spread.", "Tensors have x along a and y in the plane of a and b, and a Born tensor is that of the atom at its site's listed position, with a row for each direction of the field. An element's sites are numbered in the structure's order.", "The structure's stability wasn't tested in HSE06."], "caution": "Some of these results are doubtful; see the notes after them.", "values": {"electronic_permittivity": 5.1, "refractive_index": 2.26, "principal_refractive_indices": [2.241, 2.251, 2.283], "birefringence": 0.042, "reflectance_below_the_gap": 0.149, "electronic_polarisability_Å3_per_formula_unit": 32.3, "electronic_permittivity_tensor": [[5.12, 0, -0.07], [0, 5.02, 0], [-0.07, 0, 5.16]], "born_charges_e": [{"site": "Sr1", "mean": 2.44, "tensor": [[1.97, 0, -0.47], [0, 2.79, 0], [-0.47, 0, 2.56]]}, {"site": "Sr2", "mean": 2.05, "tensor": [[2.38, 0, -0.01], [0, 1.62, 0], [-0.05, 0, 2.15]]}, {"site": "Sr3", "mean": 2.18, "tensor": [[2.03, 0, 0.31], [0, 2.38, 0], [0.26, 0, 2.14]]}, {"site": "N", "mean": -3.2, "tensor": [[-3.1, 0, -0.04], [0, -3.12, 0], [-0.03, 0, -3.39]]}, {"site": "Se", "mean": -2.25, "tensor": [[-2.3, 0, -0.02], [0, -2.28, 0], [0.05, 0, -2.18]]}]}, "structure": {"cell": {"a": 14.124, "b": 5.053, "c": 8.008, "beta": 124.79}, "sites": [["Sr", "2a", 0, 0, 0], ["Sr", "4i", 0.1185, 0, 0.7313], ["Sr", "4i", 0.3494, 0, 0.6105], ["N", "4i", 0.1138, 0, 0.4171], ["Se", "4i", 0.3782, 0, 0.0389]], "relaxed_in": "r²SCAN+rVV10", "starting_structure": "a calculated one from the Alexandria database"}, "ground_state": {"method": "r²SCAN+rVV10", "program": "dft", "energy_above_hull_meV_per_atom": 67, "magnetic_order": "none"}, "notes_on_the_results": {"notes": ["Where the gap without exact exchange is narrow or closed, as it is here, HSE06's electronic permittivity can be far off.", "The remaining notes are on the crystal's structure and ground state.", "At its size, the gap in r²SCAN+rVV10 is typically 20 to 40% too narrow, by our tests, and can be under half the real one."]}, "run_times": {"this_property": ["HSE06 single point (9 atoms, 45 k-points): 23 s on 16 vCPUs (Intel Xeon).", "HSE06 DFPT permittivity and Born charges with their ground state (9 atoms, 45 k-points, further k-points of its own for the field's response): 86 s on 32 vCPUs (AMD EPYC).", "Together these used 52 vCPU-minutes."]}}